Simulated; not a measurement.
{"formula": "C14H10IN3O2", "space_group": "P-1", "property": "orbital make-up of the electronic states", "method": {"name": "r²SCAN+rVV10, with Löwdin's projections of the states", "program": "our DFT code", "known_error": "In our tests on 61 crystals, our DFT code and VASP agreed within 0.05 eV on a centre and 1 point on a share nine times in ten, but another choice of orbitals often changes a share by 10 to 60% of itself, and typically moves a centre by 0.1 eV, or by 0.3 for an early metal's d and 0.7 for a metal's p."}, "notes": ["Our DFT code projects the states on free atoms' orbitals, made orthogonal by Löwdin's method, and our own script averages over energy, so counts and shares are approximate.", "A shell's centre is the mean energy of the middle 80% of its filled states, over all its element's atoms, and its marks are the means around their 10% and 90% points. Its count includes its share of the bonds, so a formally empty shell has one too.", "What a shell has below the lowest energy that is counted, as in the 2s bands of N, O and F, is left out, so its count can be short.", "Energies are from the valence-band top, and states are counted down to −12 eV. A shell may have gaps between its marks, so its centre is a mean and needn't be a level. Weight in a distant band can pull a mark far out, and the centre too.", "The shares of the highest filled and the lowest empty state are means over any states that are degenerate with them. Those within 0.3 eV can differ, since a flatter band nearby can outweigh that state.", "The rest of the states lies in shells that aren't named, such as most elements' outer s, or in no orbital, as between the atoms.", "These states are calculated without spin–orbit coupling, which would split I 5p.", "The remaining notes are on the crystal's structure and ground state.", "In a crystal of molecules, the gap in r²SCAN+rVV10 was typically 35 to 45% narrower than by G₀W₀ in our tests."], "values": {"filled_shells": {"C 2p": {"electrons_per_atom": 2.8, "centre_eV": -4.8, "lower_mark_eV": -9.4, "upper_mark_eV": -1.1}, "H 1s": {"electrons_per_atom": 0.7, "centre_eV": -5.84, "lower_mark_eV": -9.7, "upper_mark_eV": -2.9}, "O 2p": {"electrons_per_atom": 4.3, "centre_eV": -3.73, "lower_mark_eV": -8.5, "upper_mark_eV": -1.5}, "N 2p": {"electrons_per_atom": 2.8, "centre_eV": -4.74, "lower_mark_eV": -8.7, "upper_mark_eV": -0.2}, "I 5p": {"electrons_per_atom": 4.9, "centre_eV": -1.43, "lower_mark_eV": -4.1, "upper_mark_eV": -0.3}}, "shares_within_0.3_eV_of_the_valence_band_top_percent": {"N 2p": 40, "C 2p": 37, "I 5p": 12, "H 1s": 4, "the rest": 7}, "shares_within_0.3_eV_of_the_conduction_band_bottom_percent": {"O 2p": 41, "C 2p": 29, "N 2p": 26, "the rest": 3}, "shares_of_the_highest_filled_state_percent": {"C 2p": 43, "N 2p": 29, "I 5p": 21, "H 1s": 2, "O 2p": 1, "the rest": 4}, "shares_of_the_lowest_empty_state_percent": {"O 2p": 40, "C 2p": 31, "N 2p": 25, "the rest": 3}}, "structure": {"cell": {"a": 7.084, "b": 7.223, "c": 13.669, "alpha": 97.86, "beta": 99.88, "gamma": 106.98}, "sites": [["C", "2i", 0.0355, 0.0753, 0.2578], ["C", "2i", 0.0416, 0.2134, 0.1943], ["C", "2i", 0.0787, 0.8498, 0.9087], ["C", "2i", 0.147, 0.1283, 0.3565], ["C", "2i", 0.1663, 0.4089, 0.2346], ["C", "2i", 0.2058, 0.5455, 0.6292], ["C", "2i", 0.2149, 0.4217, 0.6974], ["C", "2i", 0.2671, 0.3242, 0.3949], ["C", "2i", 0.2769, 0.4651, 0.3344], ["C", "2i", 0.313, 0.7458, 0.6617], ["C", "2i", 0.3285, 0.4976, 0.7958], ["C", "2i", 0.4302, 0.8255, 0.7586], ["C", "2i", 0.4383, 0.2297, 0.0705], ["C", "2i", 0.4395, 0.6994, 0.8269], ["H", "2i", 0.0589, 0.0754, 0.7748], ["H", "2i", 0.0548, 0.7465, 0.9602], ["H", "2i", 0.1167, 0.4885, 0.5528], ["H", "2i", 0.1441, 0.0193, 0.4038], ["H", "2i", 0.1324, 0.2657, 0.6729], ["H", "2i", 0.3335, 0.3997, 0.8491], ["H", "2i", 0.3548, 0.3664, 0.4724], ["H", "2i", 0.3702, 0.6172, 0.3643], ["H", "2i", 0.4549, 0.3331, 0.0186], ["H", "2i", 0.4892, 0.0179, 0.2191], ["O", "2i", 0.2047, 0.7993, 0.5025], ["O", "2i", 0.3832, 0.0544, 0.6194], ["N", "2i", 0.212, 0.0226, 0.9394], ["N", "2i", 0.3, 0.8761, 0.5897], ["N", "2i", 0.3113, 0.0539, 0.0396], ["I", "2i", 0.1959, 0.6325, 0.1481]], "relaxed_in": "r²SCAN+rVV10", "starting_structure": "a measured one from the Crystallography Open Database"}, "ground_state": {"method": "r²SCAN+rVV10", "program": "our DFT code", "energy_above_hull_meV_per_atom": 423, "magnetic_order": "none"}, "run_times": {"this_property": ["Our DFT code, r²SCAN+rVV10 single point with density of states (60 atoms, 48 k-points, 360-point k-mesh for the density of states): 3.7 min on 16 vCPUs (AMD EPYC)."]}}